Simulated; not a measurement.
{"formula": "MoPd2Au", "space_group": "R3m", "property": "electric field gradients and quadrupole couplings", "method": {"name": "r²SCAN", "program": "our DFT code", "known_error": "These runs use's own PAW data, which differ from the ground state's."}, "notes": ["The gradients are for atoms at rest. Vzz is the tensor's principal value of largest size. A coupling is the size of eQVzz/h, for the isotope's tabulated quadrupole moment Q (Stone, IAEA, INDC(NDS)-0833, 2021). A site's number counts its element's sites in the structure's order.", "Spin–orbit coupling is left out, which can move the gradients at and beside Au. In our tests it moved some heavy elements' by next to nothing, and Bi's in Bi₂Se₃ by over half."], "caution": "Some of these results are doubtful; see the notes after them.", "values": {"sites": {"Mo": {"Vzz_1e21_V_per_m2": -0.91, "asymmetry": 0.0, "isotope": "95Mo", "quadrupole_coupling_size_MHz": 0.484, "highest_NQR_line_MHz": 0.145}, "Pd1": {"Vzz_1e21_V_per_m2": 4.77, "asymmetry": 0.0, "isotope": "105Pd", "quadrupole_coupling_size_MHz": 76.2, "highest_NQR_line_MHz": 22.9}, "Pd2": {"Vzz_1e21_V_per_m2": 5.26, "asymmetry": 0.0, "isotope": "105Pd", "quadrupole_coupling_size_MHz": 84.0, "highest_NQR_line_MHz": 25.2}, "Au": {"Vzz_1e21_V_per_m2": 10.9, "asymmetry": 0.0, "Vzz_axis": "along c", "isotope": "197Au", "quadrupole_coupling_size_MHz": 145, "highest_NQR_line_MHz": 72.3}}}, "structure": {"cell": {"a": 2.82, "c": 27.311}, "sites": [["Mo", "3a", 0, 0, 0], ["Pd", "3a", 0, 0, 0.2547], ["Pd", "3a", 0, 0, 0.4121], ["Au", "3a", 0, 0, 0.8333]], "relaxed_in": "r²SCAN", "starting_structure": "a calculated one from the Alexandria database"}, "ground_state": {"method": "r²SCAN", "program": "our DFT code", "energy_above_hull_meV_per_atom": 39, "magnetic_order": "none"}, "notes_on_the_results": {"notes": ["By Löwdin's projections in our DFT code, Au's d orbitals hold 9.74 electrons, and dxy + dx²−y² − (dxz + dyz)/2 − dz² is −0.01, with z along the axis of Vzz. These counts move charge from anions to cations, so they compare only between sites with like neighbours, and to about 0.03 electron. A positive imbalance makes Vzz more positive, but uneven p orbitals, which aren't counted, often outweigh it.", "The gradient at Pd1 and Pd2 is what is left of large parts that cancel. In our repeats of gradients over 0.3 × 10²¹ V/m² that passed our other checks, our DFT code's and VASP's sizes differed by over a quarter at 3 of 36 sites of Pd.", "The gradient at Au is less sure than the known error says. Those of linear gold(I) were 11 to 38% too small, and those of square-planar gold(III) up to 1.9 mm/s off, most of all where the measured one is near zero.", "At Mo, Pd1 and Pd2, a coarser mesh of k-points may change the gradient by up to a quarter, or by 0.04 × 10²¹ V/m² where it is small."]}, "run_times": {"this_property": ["Our DFT code, r²SCAN single point with electric field gradients (4 atoms, 16,000 k-points): 3.5 min on 4 vCPUs (Intel Xeon).", "Our DFT code, r²SCAN single point with electric field gradients on a coarser k-mesh as a check (4 atoms, 6,912 k-points): 2.1 min on 4 vCPUs (Intel Xeon).", "Our DFT code, r²SCAN single point (4 atoms, 3,456 k-points): 52 s on 4 vCPUs (Intel Xeon).", "Together these used 26 vCPU-minutes."]}}